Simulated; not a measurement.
{"material": "amorphous SiO₂/largely crystalline HfO₂ with an oxide layer of 75% Cs and 25% Mg", "family": "dipole layers between amorphous silica and largely crystalline hafnia", "design": {"dopant": "Cs", "codopant": "Mg", "share": 25}, "added_cations_1e14_per_cm2": {"Cs": 5.44, "Mg": 1.81}, "method": "Learned potentials made this structure. NEP89 quenched the two films, and PET-MAD relaxed them, and then, with every mass set to 25 u, melted the middle of the stack at 5000 K, held it at 3200 K for 4.5 ps, cooled it to 1400 K in 9 ps and then to 100 K, and relaxed it. r²SCAN at 500 eV (PAW, Γ point, dipole correction) then relaxed it for up to 12 steps, towards 0.12 eV/Å. Atoms tagged 0 stayed where the potentials put them, and those tagged 2 moved as one body. The undoped stacks' and crystalline oxides' values were calculated beforehand in the DFT code, with the same PAW files. A threshold shift is the vacuum step of a blank, which is the same stack with a layer of HfO₂, less this stack's.", "check_against_measurements": "This method missed its check: for six elements, differences between mean shifts were 0.32 V off, where 0.25 was allowed and predicting no change gives 0.44. That supports a large change's direction, and not its size. The other quantities are unchecked. No measured shift was compared for Cs.", "limits": "There is no silicon channel, gate metal or fixed charge, and the layer was put at the interface by hand. The potentials have no explicit long-range electrostatics. PET-MAD's energies favour large dipoles more than r²SCAN's do, so it probably exaggerates differences between layers. The slab's free faces can set its gap. The melt's height is fixed by an assumed volume for each oxide, which the added thickness mostly repeats.", "note": "This is one small glass. Its step scatters from glass to glass by 0.6 to 1.2 V, depending on the layer, so only the mean of many is a prediction. A state's shares are as the DFT code divides it among the atoms, and another division would give other shares.", "zero_of_the_shifts": "The blank only adds HfO₂ to HfO₂, which should shift nothing, yet its vacuum step lies 0.26 ± 0.05 V from that of the stack with no layer, for an unknown cause. So the zero of these shifts is unsure by about that much, and those from the blank were mostly more negative than the measured ones.", "threshold_shift_of_all_cells_V": {"mean": -1.752, "standard_error": 0.116, "cells": 122, "mean_from_the_stack_with_no_layer": -1.481}, "r2SCAN": {"vacuum_step_hafnia_less_silica_eV": 0.73, "slab_gap_eV": 2.888, "highest_filled_state_shares": {"Si": 0.03, "O": 0.92, "Hf": 0.0, "Cs": 0.04, "Mg": 0.0}, "lowest_empty_state_shares": {"Si": 0.39, "O": 0.6, "Hf": 0.0, "Cs": 0.01, "Mg": 0.0}, "threshold_shift_V": -1.351, "largest_force_left_eV_per_angstrom": 0.83, "dopants": {"Cs": {"effective_coordination_number": 6.84, "oxygen_bond_angstrom": 3.069, "share_of_its_oxygens_on_Si": 0.59, "share_of_its_oxygens_on_Hf": 0.46}, "Mg": {"effective_coordination_number": 3.73, "oxygen_bond_angstrom": 1.994, "share_of_its_oxygens_on_Si": 0.62, "share_of_its_oxygens_on_Hf": 0.38}}, "Si_O_Si_bridges": 44, "oxygens_on_one_Si": 8, "O_O_bonds": 0}, "structure_from_the_learned_potentials": {"cell_angstrom": [10.5, 10.5, 30.0], "elements": "Si O O Si Si O O O O Si O O O Si O Si O Si O O O O Si O Si Si Si Si O O Si O O O Si Si Si Si O O O O Si O O O Si O O O O O O O O Si O O O O O O O O O Si O Si O Si O Si O O O Hf O O Hf O Hf Hf Hf O O Hf Hf O Hf O O O Hf O Hf O O O O O Hf Hf O O Hf O Hf O O O O O O Hf Hf O O Hf O O O O O Hf O Hf O O O Hf O Hf O O O Hf Hf O O Hf O O O O O Cs O Mg Cs Mg Cs O Cs O Cs O Cs", "tags": "0111101011101010110111000111001100110100100001010011111111011110001000012122112121212112222112111121222122111121111221221211222222122112121121211111111111111", "positions_angstrom": [[6.169, 8.598, 8.55], [3.885, 9.147, 11.995], [9.958, 3.11, 9.955], [10.308, 9.94, 10.709], [10.059, 6.463, 12.35], [3.147, 6.063, 6.79], [4.69, 3.187, 11.639], [7.966, 6.501, 6.047], [5.429, 8.056, 10.008], [8.224, 8.487, 12.216], [0.672, 7.171, 11.368], [3.481, 0.656, 8.21], [0.395, 5.88, 13.579], [1.668, 5.991, 7.481], [6.928, 9.192, 12.713], [1.436, 3.488, 6.181], [3.071, 1.151, 11.971], [2.545, 10.145, 12.254], [7.749, 8.847, 8.741], [1.938, 4.482, 14.869], [5.048, 1.085, 10.221], [4.085, 6.149, 14.993], [9.06, 3.06, 6.527], [9.16, 4.525, 7.171], [2.323, 1.757, 8.398], [0.109, 4.001, 11.166], [5.728, 2.962, 12.968], [1.826, 6.35, 10.539], [2.502, 4.258, 5.168], [5.231, 5.897, 5.39], [8.92, 7.974, 9.361], [9.511, 5.178, 11.488], [0.892, 1.212, 8.919], [1.892, 6.64, 8.96], [4.542, 7.724, 11.407], [0.53, 4.335, 14.037], [6.396, 6.218, 6.534], [5.353, 5.824, 13.988], [6.425, 4.864, 7.472], [9.197, 1.808, 7.56], [8.94, 7.334, 13.144], [5.918, 7.503, 7.39], [6.14, 3.351, 6.894], [2.119, 2.193, 6.845], [5.834, 2.175, 7.964], [2.95, 2.622, 9.659], [3.899, 4.96, 5.818], [3.283, 6.773, 11.035], [10.445, 3.09, 5.587], [4.702, 3.563, 6.145], [1.909, 7.257, 15.576], [1.349, 10.031, 11.154], [1.462, 4.777, 10.696], [0.507, 3.374, 12.643], [7.23, 3.267, 12.597], [3.891, 2.039, 10.899], [5.508, 1.527, 13.681], [9.332, 0.646, 10.121], [7.493, 2.953, 6.012], [5.1, 4.226, 13.827], [8.29, 7.581, 10.808], [10.252, 8.847, 9.51], [9.794, 3.888, 14.928], [9.209, 6.753, 8.378], [0.376, 6.528, 6.56], [5.028, 0.92, 8.629], [9.456, 9.559, 12.027], [9.854, 1.72, 9.043], [5.696, 10.062, 8.129], [9.309, 6.097, 6.93], [1.32, 4.409, 7.541], [2.629, 5.793, 15.669], [7.398, 10.172, 23.014], [5.979, 10.232, 17.207], [2.144, 2.437, 24.78], [5.648, 3.808, 23.304], [7.647, 3.666, 19.051], [7.54, 8.735, 19.161], [3.9, 6.392, 24.407], [0.379, 9.073, 19.287], [2.147, 3.807, 23.306], [5.753, 9.961, 18.998], [9.147, 9.058, 23.307], [5.666, 8.9, 21.21], [5.65, 5.246, 24.83], [7.486, 2.531, 20.655], [0.422, 7.522, 20.56], [7.396, 7.646, 22.823], [0.4, 6.393, 24.407], [0.395, 7.645, 22.822], [9.147, 7.688, 24.78], [5.692, 6.428, 20.369], [2.357, 9.969, 19.28], [5.649, 10.496, 24.83], [2.078, 4.872, 19.147], [3.562, 3.514, 19.009], [8.917, 6.355, 20.408], [9.208, 3.66, 21.151], [2.144, 7.686, 24.782], [0.465, 6.268, 18.975], [2.147, 9.057, 23.308], [7.399, 6.393, 24.406], [3.892, 7.645, 22.824], [7.184, 0.813, 19.639], [0.398, 1.144, 24.405], [0.397, 10.171, 23.016], [0.278, 2.274, 20.6], [2.196, 8.791, 21.095], [2.051, 3.594, 21.135], [3.972, 8.624, 19.078], [0.394, 2.395, 22.82], [2.696, 5.345, 17.22], [0.403, 3.695, 19.017], [9.208, 4.922, 18.984], [7.325, 7.516, 20.753], [9.147, 10.496, 24.83], [3.891, 2.395, 22.821], [2.722, 9.094, 15.468], [0.399, 4.922, 23.017], [2.148, 10.495, 24.831], [6.758, 6.015, 14.72], [5.645, 2.438, 24.776], [2.458, 6.289, 20.518], [4.052, 7.507, 20.755], [2.15, 5.245, 24.832], [3.898, 1.144, 24.405], [9.145, 2.438, 24.776], [3.898, 4.921, 23.017], [5.645, 7.688, 24.778], [9.148, 3.809, 23.304], [10.2, 1.122, 18.938], [7.398, 1.144, 24.403], [3.897, 10.171, 23.017], [1.956, 1.09, 20.46], [4.5, 9.15, 14.956], [5.647, 9.059, 23.306], [3.722, 2.383, 20.593], [7.393, 2.397, 22.82], [5.601, 3.142, 21.141], [9.031, 10.274, 19.778], [9.149, 5.246, 24.83], [9.196, 8.777, 21.225], [7.398, 4.924, 23.014], [2.273, 9.996, 17.215], [2.008, 9.951, 13.76], [1.131, 2.149, 16.668], [9.164, 1.093, 21.235], [8.326, 5.103, 15.367], [9.7, 8.169, 16.653], [5.461, 10.096, 13.605], [8.697, 1.328, 13.809], [4.193, 0.726, 19.482], [5.761, 6.617, 17.396], [8.678, 5.534, 17.208], [5.363, 2.497, 16.787], [5.264, 6.805, 12.581], [6.817, 4.906, 10.399]]}, "structure_after_r2SCAN": {"cell_angstrom": [10.5, 10.5, 30.0], "elements": "Si O O Si Si O O O O Si O O O Si O Si O Si O O O O Si O Si Si Si Si O O Si O O O Si Si Si Si O O O O Si O O O Si O O O O O O O O Si O O O O O O O O O Si O Si O Si O Si O O O Hf O O Hf O Hf Hf Hf O O Hf Hf O Hf O O O Hf O Hf O O O O O Hf Hf O O Hf O Hf O O O O O O Hf Hf O O Hf O O O O O Hf O Hf O O O Hf O Hf O O O Hf Hf O O Hf O O O O O Cs O Mg Cs Mg Cs O Cs O Cs O Cs", "tags": "0111101011101010110111000111001100110100100001010011111111011110001000012122112121212112222112111121222122111121111221221211222222122112121121211111111111111", "positions_angstrom": [[6.169, 8.598, 8.55], [3.79, 8.968, 11.784], [9.932, 3.134, 9.888], [10.361, 9.941, 10.654], [10.197, 6.445, 12.379], [3.147, 6.063, 6.79], [4.726, 3.129, 11.662], [7.966, 6.501, 6.047], [5.466, 8.032, 9.939], [8.353, 8.564, 12.304], [0.946, 7.065, 11.528], [3.481, 0.656, 8.21], [0.14, 5.675, 13.718], [1.668, 5.991, 7.481], [7.185, 9.251, 13.066], [1.436, 3.488, 6.181], [3.125, 1.094, 11.932], [2.613, 10.074, 12.116], [7.749, 8.847, 8.741], [2.217, 4.487, 14.386], [5.086, 1.066, 10.21], [4.426, 6.04, 14.66], [9.06, 3.06, 6.527], [9.16, 4.525, 7.171], [2.323, 1.757, 8.398], [0.131, 4.008, 11.068], [5.964, 2.787, 12.804], [1.967, 6.252, 10.523], [2.502, 4.258, 5.168], [5.231, 5.897, 5.39], [8.897, 7.966, 9.393], [9.612, 5.252, 11.408], [0.892, 1.212, 8.919], [1.892, 6.64, 8.96], [4.618, 7.641, 11.309], [0.706, 4.166, 13.937], [6.396, 6.218, 6.534], [5.749, 5.801, 13.725], [6.425, 4.864, 7.472], [9.197, 1.808, 7.56], [9.206, 7.444, 13.139], [5.918, 7.503, 7.39], [6.14, 3.351, 6.894], [2.119, 2.193, 6.845], [5.834, 2.175, 7.964], [2.994, 2.613, 9.646], [3.899, 4.96, 5.818], [3.476, 6.541, 10.934], [10.445, 3.09, 5.587], [4.702, 3.563, 6.145], [2.147, 7.133, 15.142], [1.414, 10.039, 11.013], [1.517, 4.702, 10.587], [0.538, 3.324, 12.503], [7.402, 2.804, 12.131], [3.932, 2.007, 10.892], [5.702, 1.537, 13.756], [9.345, 0.606, 10.063], [7.493, 2.953, 6.012], [5.677, 4.201, 13.581], [8.282, 7.665, 10.873], [10.27, 8.775, 9.531], [10.168, 3.62, 14.984], [9.209, 6.753, 8.378], [0.376, 6.528, 6.56], [5.028, 0.92, 8.629], [9.571, 9.623, 12.011], [9.854, 1.72, 9.043], [5.696, 10.062, 8.129], [9.309, 6.097, 6.93], [1.32, 4.409, 7.541], [2.944, 5.73, 15.255], [7.944, 10.356, 22.486], [6.442, 10.424, 16.465], [2.69, 2.621, 24.252], [6.194, 3.992, 22.777], [8.198, 3.795, 18.546], [8.027, 8.931, 18.564], [4.446, 6.576, 23.88], [0.881, 9.12, 18.806], [2.694, 3.991, 22.779], [6.284, 10.187, 18.349], [9.693, 9.243, 22.779], [6.22, 9.123, 20.66], [6.197, 5.431, 24.303], [8.043, 2.66, 20.131], [0.932, 7.627, 20.082], [7.943, 7.831, 22.295], [0.946, 6.578, 23.88], [0.941, 7.83, 22.295], [9.694, 7.872, 24.252], [6.223, 6.637, 19.857], [2.798, 10.144, 18.855], [6.196, 10.681, 24.302], [2.593, 4.971, 18.761], [4.143, 3.697, 18.547], [9.438, 6.545, 19.929], [9.76, 3.822, 20.624], [2.691, 7.871, 24.254], [0.997, 6.338, 18.542], [2.693, 9.242, 22.781], [7.946, 6.577, 23.879], [4.439, 7.83, 22.296], [7.742, 0.992, 18.974], [0.944, 1.328, 23.877], [0.944, 10.355, 22.489], [0.852, 2.415, 20.097], [2.732, 8.978, 20.592], [2.593, 3.774, 20.611], [4.51, 8.874, 18.565], [0.94, 2.579, 22.293], [3.062, 5.266, 16.776], [0.932, 3.781, 18.523], [9.751, 5.064, 18.535], [7.846, 7.739, 20.216], [9.694, 10.681, 24.303], [4.438, 2.579, 22.293], [2.915, 8.984, 15.192], [0.946, 5.107, 22.49], [2.695, 10.68, 24.303], [7.17, 6.047, 14.422], [6.191, 2.622, 24.248], [3.011, 6.5, 20.008], [4.598, 7.734, 20.233], [2.697, 5.429, 24.304], [4.444, 1.328, 23.878], [9.691, 2.622, 24.248], [4.444, 5.106, 22.489], [6.192, 7.872, 24.251], [9.694, 3.993, 22.777], [10.993, 1.124, 18.47], [7.945, 1.329, 23.876], [4.443, 10.355, 22.489], [2.573, 1.255, 20.082], [4.71, 8.931, 14.854], [6.194, 9.243, 22.778], [4.306, 2.536, 20.094], [7.94, 2.582, 22.292], [6.169, 3.276, 20.608], [9.599, 10.419, 19.22], [9.695, 5.431, 24.303], [9.684, 8.982, 20.69], [7.945, 5.108, 22.487], [2.587, 9.996, 16.833], [2.066, 9.894, 13.613], [2.253, 2.265, 16.282], [9.681, 1.27, 20.641], [8.902, 5.296, 15.03], [10.024, 8.38, 16.18], [6.082, 10.208, 14.459], [8.93, 1.263, 13.902], [4.756, 0.952, 18.869], [6.141, 6.862, 16.931], [9.144, 5.795, 16.837], [6.171, 3.049, 16.528], [5.528, 6.803, 12.375], [6.869, 4.876, 10.375]]}, "run_times": ["melt and quench of 2 cells with the learned potential PET-MAD, 64 runs (157 atoms): 2,923 to 5,324 s each on 4 vCPUs (AMD EPYC, Intel Xeon).", "r²SCAN relaxation, 126 runs (157 atoms): 111 to 1,093 s each on 16 vCPUs (AMD EPYC, Intel Xeon).", "HSE06 single point, 4 runs (157 atoms): 379 to 848 s each on 16 vCPUs (AMD EPYC, Intel Xeon)."]}